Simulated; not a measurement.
{"formula": "C6H4CaN2O5", "space_group": "P2_1/c", "property": "band gap", "method": {"name": "HSE06, without phonons or spin–orbit coupling, but for the values that name the coupling", "program": "dft", "known_error": "In our tests on crystals other than halides to which it gave 4 to 6 eV, HSE06 missed 14 measured band gaps by 0.4 eV on average, nearly always too narrow, and 28 edges of absorption by as much, either way."}, "notes": ["Coordinates of k are in the reciprocal axes of the conventional cell."], "structure": {"cell": {"a": 6.744, "b": 12.01, "c": 10.282, "beta": 113.39}, "sites": [["Ca", "4e", 0.1394, 0.0847, 0.4028], ["C", "4e", 0.0654, 0.6866, 0.7729], ["C", "4e", 0.1602, 0.73, 0.3923], ["C", "4e", 0.2037, 0.5456, 0.456], ["C", "4e", 0.2992, 0.7408, 0.0303], ["C", "4e", 0.349, 0.5748, 0.591], ["C", "4e", 0.351, 0.6228, 0.0843], ["O", "4e", 0.0573, 0.2251, 0.8454], ["O", "4e", 0.1222, 0.5873, 0.7986], ["O", "4e", 0.1976, 0.5621, 0.0836], ["O", "4e", 0.2966, 0.1992, 0.6045], ["O", "4e", 0.4556, 0.0945, 0.3675], ["N", "4e", 0.1132, 0.6231, 0.3575], ["N", "4e", 0.3966, 0.6809, 0.6268], ["H", "4e", 0.1594, 0.0403, 0.9248], ["H", "4e", 0.2632, 0.2251, 0.0727], ["H", "4e", 0.406, 0.2, 0.7035], ["H", "4e", 0.4261, 0.5132, 0.6729]], "relaxed_in": "r²SCAN+rVV10", "starting_structure": "a measured one from the Crystallography Open Database"}, "values": {"band_gap_eV": 4.15, "gap_type": "direct", "valence_top_at": "zone-boundary point k = (0.5, 0, 0)", "conduction_bottom_at": "zone-boundary point k = (0.5, 0, 0)", "least_direct_gap_eV": 4.15, "band_gap_with_spin_orbit_eV": 4.15}, "ground_state": {"method": "r²SCAN+rVV10", "program": "dft", "energy_above_hull_meV_per_atom": 193, "band_gap_eV": 2.92, "magnetic_order": "none"}, "notes_on_the_results": {"notes": ["Spin–orbit coupling doesn't change the gap in r²SCAN on this structure, and so is taken not to change HSE06's."]}, "run_times": {"this_property": ["HSE06 single point with band energies (72 atoms, 12 k-points, bands at 6 k-points): 39 s on 32 vCPUs (AMD EPYC).", "r²SCAN single point, 2 runs (72 atoms): 10 s (12 k-points) and 18 s (48 k-points) on 16 vCPUs (AMD EPYC).", "r²SCAN single point with band energies, 3 runs (72 atoms, 12 k-points): from 13 s (bands at 19 k-points) to 29 s (bands at 48 k-points) on 16 vCPUs (AMD EPYC), summing to 61 s.", "r²SCAN+SOC single point with band energies (72 atoms, 12 k-points, with a search for the band edges over many further k-points): 35 s on 16 vCPUs (AMD EPYC).", "Together these used 54 vCPU-minutes.", "Of these, the runs added for a study of the band edges with spin–orbit coupling (methods run: r²SCAN, r²SCAN+SOC) used 33 vCPU-minutes.", "A calculation may also rest on runs that weren't added for it."]}}